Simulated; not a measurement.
{"formula": "CuMnOSe", "space_group": "P4/nmm", "property": "a calculation that gave no result", "of": {"calculation": "a fit to the energies of spin orders", "settings": {"transition": "Néel"}}, "method": {"name": "a fit to the energies of spin orders, for the crystal as relaxed in r²SCAN", "program": "The DFT code for the ground state"}, "notes": ["The remaining notes are on the crystal's structure and ground state.", "r²SCAN can choose the wrong magnetic order, or give one to a crystal that really has none."], "caution": "The crystal's structure or ground state is in some doubt; see the notes after the results.", "structure": {"origin_choice": 2, "cell": {"a": 3.805, "c": 9.525}, "sites": [["Cu", "2c", 0.25, 0.25, 0.0268], ["Mn", "2c", 0.25, 0.25, 0.6172], ["O", "2a", 0.75, 0.25, 0], ["Se", "2c", 0.25, 0.25, 0.3435]], "relaxed_in": "r²SCAN", "starting_structure": "a calculated one from the Open Quantum Materials Database"}, "ground_state": {"method": "r²SCAN", "program": "dft", "energy_above_hull_meV_per_atom": 424, "magnetic_order": "antiferromagnetic"}, "notes_on_the_results": {"notes": ["The calculation in r²SCAN gave no ordering temperature. The couplings were to be fitted to the energies of collinear orders. 14 runs were made, in cells of up to 16 atoms, of which 12 are left out, for moments that changed their sizes or directions. The k-meshes have 64 points. The order's distortion, which is averaged out of the structure, is left out of these runs too. It lowers the calculated order, so the model can understate that order's stability and its ordering temperature. That leaves too few to fix the couplings, so there are no values. Spins that turn over or change size with their order don't follow a Heisenberg model.", "The remaining notes are on the crystal's structure and ground state.", "In its magnetic order, a distortion strains the crystal by up to 0.3%, which is averaged out in the structure that is given.", "Without a U, the gap in r²SCAN of a compound with moments on an open d shell can be several times too narrow."]}, "run_times": {"this_calculation": ["r²SCAN single point, 12 runs (spin-polarised): from 26 s to 1.7 min (both of those: 16 atoms, 64 k-points) on 4 vCPUs (Intel Xeon), summing to 8.0 min.", "r²SCAN single point, 2 runs (16 atoms, 72 k-points, spin-polarised): 14 s each on 16 vCPUs (Intel Xeon).", "Together these used 40 vCPU-minutes."]}}